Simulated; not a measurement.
{"formula": "VCr3", "space_group": "Immm", "property": "electric field gradients and quadrupole couplings", "method": {"name": "r²SCAN", "program": "dft", "known_error": "In our tests on 74 crystals, none a known magnet or with a U, 83 quadrupole couplings lay typically 10% from the measured ones, but small ones can be far off, and in four salts with nearly degenerate d orbitals Fe's Mössbauer splittings were mostly 1.6 to 3 times too large."}, "notes": ["The gradients are for atoms at rest. Vzz is the tensor's principal value of largest size. A coupling is the size of eQVzz/h, for the isotope's tabulated quadrupole moment Q (Stone, IAEA, INDC(NDS)-0833, 2021). A site's number counts its element's sites in the structure's order.", "The gradients are those of the magnetic state, whose order, uneven filling of the orbitals or slight distortion can give a site a gradient or an asymmetry that the structure's symmetry forbids. Where it makes a site's atoms differ, the largest is given. An NQR line leaves out the hyperfine field of that order, which would split it.", "The remaining notes are on the crystal's structure and ground state.", "r²SCAN puts the magnetic metals Cr, Fe and Co too low in energy beside many of their compounds, so one that has been made can seem unstable, most of all where that element is among its competing phases.", "r²SCAN can give a metal moments that are too large, or that the real one lacks, and can choose the wrong order."], "caution": "Some of these results are doubtful; see the notes after them.", "structure": {"cell": {"a": 2.922, "b": 4.181, "c": 8.451}, "sites": [["V", "2a", 0, 0, 0], ["Cr", "2c", 0.5, 0.5, 0], ["Cr", "4j", 0.5, 0, 0.2515]], "relaxed_in": "r²SCAN", "starting_structure": "a calculated one from the Open Quantum Materials Database"}, "values": {"sites": {"V": {"Vzz_1e21_V_per_m2": -0.54, "asymmetry": 0.35, "Vzz_axis": "along b", "isotope": "51V", "quadrupole_coupling_size_MHz": 0.685, "highest_NQR_line_MHz": 0.145}, "Cr1": {"Vzz_1e21_V_per_m2": -0.41, "asymmetry": 0.34, "isotope": "53Cr", "quadrupole_coupling_size_MHz": 1.48, "highest_NQR_line_MHz": 0.753}, "Cr2": {"Vzz_1e21_V_per_m2": 0.44, "asymmetry": 0.19, "isotope": "53Cr", "quadrupole_coupling_size_MHz": 1.6, "highest_NQR_line_MHz": 0.806}}}, "ground_state": {"method": "r²SCAN", "program": "dft", "energy_above_hull_meV_per_atom": 31, "magnetic_order": "antiferromagnetic"}, "notes_on_the_results": {"notes": ["At V, a coarser mesh of k-points changes the gradient by 7%.", "By Löwdin's projections, V's d orbitals hold 3.94 electrons, and dxy + dx²−y² − (dxz + dyz)/2 − dz² is −0.09, with z along the axis of Vzz. These counts move charge from anions to cations, so they compare only between sites with like neighbours, and to about 0.03 electron. A positive imbalance makes Vzz more positive, but uneven p orbitals, which aren't counted, often outweigh it.", "At Cr1 and Cr2, a coarser mesh of k-points may change the gradient by up to a quarter, or by 0.04 × 10²¹ V/m² where it is small."]}, "run_times": {"this_property": ["r²SCAN single point with electric field gradients, 2 runs (8 atoms, spin-polarised): 34 s (1,760 k-points) and 59 s (3,724 k-points) on 16 vCPUs (AMD EPYC).", "r²SCAN single point (8 atoms, 840 k-points, spin-polarised): 13 s on 16 vCPUs (AMD EPYC).", "Together these used 28 vCPU-minutes."]}}